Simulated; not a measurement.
{"series": "Exchange of hydroxide, oxide or water for HF, to give M(IV) with 2 × fluoride, at a net charge of +2", "what_changes": "the element M", "about": "These values are gathered from the members' own records, and the series may have further members that aren't given here. A pair of members is compared in the methods that have both. The methods disagree on it if two put it in opposite orders, each by more than any stated margin, and it's otherwise too close to tell if one is within that margin. Signs are counted likewise. A percentage is null where the mean size is within the margin. Agreement between methods doesn't show that they're right.", "quantities": [{"quantity": "log₁₀ K of exchange, with 12 outer waters", "methods_and_checks": ["Single points in def2-TZVPD and SMD water, with any CCSD(T) in a local approximation (DLPNO) and near its basis limit, on B3LYP-D4's structures and vibrations of the lowest forms that a learned potential proposed, at 25 °C. Any CCSD(T) has ωB97M-V's outer waters. All methods share their arrangements, which scatter by about 6 kJ/mol a solute, so small differences between members may be chance. We found too few measured constants of this sort to check it. As a rough guide, this is the check of our binding constants. Against 553 binding constants that were measured, or follow from measured constants, ωB97M-V's values with 12 outer waters were 2.5 powers of ten off on average (50% of their mean size), with a mean error of +1.8.", {"for": ["Ti"], "about": "The local approximation can err more for a metal's oxo ions than for other species. On seven such reactions it was within 0.04 eV of canonical CCSD(T) for four, and off by 1.0, 2.2 and 2.3 powers of ten for the rest, the last being for HMnO₄'s pKa with no outer waters, which it puts at −2.0 against the canonical −4.3 (about 50% off)."}], "members": [{"member": "Ti", "note": "[TiF(OH)(H₂O)₄]²⁺ + HF ⇌ [TiF₂(H₂O)₄]²⁺ + H₂O. Its record lists a doubt.", "ωB97M-V": 0.8, "PBE0-D3(BJ)": 0.2, "r²SCAN-D4": 0.7, "CCSD(T)": -0.4}, {"member": "Zr", "note": "[ZrF(OH)(H₂O)₆]²⁺ + HF ⇌ [ZrF₂(H₂O)₆]²⁺ + H₂O.", "ωB97M-V": 8.6, "PBE0-D3(BJ)": 7.7, "r²SCAN-D4": 6.8, "CCSD(T)": 8.2}, {"member": "Ru", "note": "[RuF(OH)(H₂O)₄]²⁺ + HF ⇌ [RuF₂(H₂O)₄]²⁺ + H₂O. Its record lists a doubt.", "ωB97M-V": -1.3, "PBE0-D3(BJ)": -1.3, "r²SCAN-D4": -1.4}, {"member": "Hf", "note": "[HfF(OH)(H₂O)₅]²⁺ + HF ⇌ [HfF₂(H₂O)₆]²⁺.", "ωB97M-V": 4.8, "PBE0-D3(BJ)": 0.8, "r²SCAN-D4": 2.5, "CCSD(T)": 3.7}], "agreement": {"margin": 0.5, "all methods": {"on_each_member's_sign": {"agree": 3, "disagree": 0, "too_close_to_tell": 1}, "on_each_pair's_order": {"agree": 6, "disagree": 0}}, "PBE0-D3(BJ) against ωB97M-V": {"on_each_member's_sign": {"agree": 3, "disagree": 0, "too_close_to_tell": 1}, "on_each_pair's_order": {"agree": 6, "disagree": 0}, "mean_difference": -1.38, "mean_absolute_difference_as_percent_of_the_mean_size": 35.5, "mean_absolute_difference_in_changes_between_members_as_percent_of_their_mean_size": 36.5}, "r²SCAN-D4 against ωB97M-V": {"on_each_member's_sign": {"agree": 4, "disagree": 0}, "on_each_pair's_order": {"agree": 6, "disagree": 0}, "mean_difference": -1.07, "mean_absolute_difference_as_percent_of_the_mean_size": 27.7, "mean_absolute_difference_in_changes_between_members_as_percent_of_their_mean_size": 24.6}, "CCSD(T) against ωB97M-V": {"on_each_member's_sign": {"agree": 2, "disagree": 0, "too_close_to_tell": 1}, "on_each_pair's_order": {"agree": 3, "disagree": 0}, "mean_difference": -0.9, "mean_absolute_difference_as_percent_of_the_mean_size": 19.0, "mean_absolute_difference_in_changes_between_members_as_percent_of_their_mean_size": 10.3}}}, {"quantity": "log₁₀ K of exchange, with no outer waters", "methods_and_checks": ["Single points in def2-TZVPD and SMD water, with any CCSD(T) in a local approximation (DLPNO) and near its basis limit, on B3LYP-D4's structures and vibrations of the lowest forms that a learned potential proposed, at 25 °C. Each species' form was chosen by ωB97M-V, allowing for outer waters, and so needn't be its lowest without them, or in another method. We found too few measured constants of this sort to check it. As a rough guide, this is the check of our binding constants. Against 553 binding constants that were measured, or follow from measured constants, ωB97M-V's values with no outer waters were 9.3 powers of ten off on average (185% of their mean size), with a mean error of +9.3.", {"for": ["Ti"], "about": "The local approximation can err more for a metal's oxo ions than for other species. On seven such reactions it was within 0.04 eV of canonical CCSD(T) for four, and off by 1.0, 2.2 and 2.3 powers of ten for the rest, the last being for HMnO₄'s pKa with no outer waters, which it puts at −2.0 against the canonical −4.3 (about 50% off)."}], "members": [{"member": "Ti", "note": "[TiF(OH)(H₂O)₄]²⁺ + HF ⇌ [TiF₂(H₂O)₄]²⁺ + H₂O. Its record lists a doubt.", "ωB97M-V": 1.9, "PBE0-D3(BJ)": 1.7, "r²SCAN-D4": 2.7, "LC-ωPBE-D3(BJ)": 2.2, "CCSD(T)": 0.7}, {"member": "Zr", "note": "[ZrF(OH)(H₂O)₆]²⁺ + HF ⇌ [ZrF₂(H₂O)₆]²⁺ + H₂O.", "ωB97M-V": 9.5, "PBE0-D3(BJ)": 9.2, "r²SCAN-D4": 9.8, "LC-ωPBE-D3(BJ)": 10.0, "CCSD(T)": 9.1}, {"member": "Ru", "note": "[RuF(OH)(H₂O)₄]²⁺ + HF ⇌ [RuF₂(H₂O)₄]²⁺ + H₂O. Its record lists a doubt.", "ωB97M-V": 0.6, "PBE0-D3(BJ)": 0.1, "r²SCAN-D4": 1.0, "LC-ωPBE-D3(BJ)": 1.3}, {"member": "Hf", "note": "[HfF(OH)(H₂O)₅]²⁺ + HF ⇌ [HfF₂(H₂O)₆]²⁺.", "ωB97M-V": 8.8, "PBE0-D3(BJ)": 7.3, "r²SCAN-D4": 9.2, "LC-ωPBE-D3(BJ)": 8.0, "CCSD(T)": 7.6}], "agreement": {"margin": 0.5, "all methods": {"on_each_member's_sign": {"agree": 3, "disagree": 0, "too_close_to_tell": 1}, "on_each_pair's_order": {"agree": 6, "disagree": 0}}, "PBE0-D3(BJ) against ωB97M-V": {"on_each_member's_sign": {"agree": 3, "disagree": 0, "too_close_to_tell": 1}, "on_each_pair's_order": {"agree": 6, "disagree": 0}, "mean_difference": -0.625, "mean_absolute_difference_as_percent_of_the_mean_size": 12.0, "mean_absolute_difference_in_changes_between_members_as_percent_of_their_mean_size": 12.2}, "r²SCAN-D4 against ωB97M-V": {"on_each_member's_sign": {"agree": 4, "disagree": 0}, "on_each_pair's_order": {"agree": 6, "disagree": 0}, "mean_difference": 0.475, "mean_absolute_difference_as_percent_of_the_mean_size": 9.1, "mean_absolute_difference_in_changes_between_members_as_percent_of_their_mean_size": 4.5}, "LC-ωPBE-D3(BJ) against ωB97M-V": {"on_each_member's_sign": {"agree": 4, "disagree": 0}, "on_each_pair's_order": {"agree": 6, "disagree": 0}, "mean_difference": 0.175, "mean_absolute_difference_as_percent_of_the_mean_size": 11.1, "mean_absolute_difference_in_changes_between_members_as_percent_of_their_mean_size": 14.0}, "CCSD(T) against ωB97M-V": {"on_each_member's_sign": {"agree": 3, "disagree": 0}, "on_each_pair's_order": {"agree": 3, "disagree": 0}, "mean_difference": -0.933, "mean_absolute_difference_as_percent_of_the_mean_size": 13.9, "mean_absolute_difference_in_changes_between_members_as_percent_of_their_mean_size": 10.5}}}, {"quantity": "the product's shortest bond from the centre to that ligand, in Å", "methods_and_checks": ["B3LYP-D4 in C-PCM water, with no outer waters. Each species' form was chosen by ωB97M-V, allowing for outer waters, and so needn't be its lowest without them, or in another method."], "members": [{"member": "Ti", "note": "In [TiF₂(H₂O)₄]²⁺.", "B3LYP-D4": 1.761}, {"member": "Zr", "note": "In [ZrF₂(H₂O)₆]²⁺.", "B3LYP-D4": 1.966}, {"member": "Ru", "note": "In [RuF₂(H₂O)₄]²⁺.", "B3LYP-D4": 1.86}, {"member": "Hf", "note": "In [HfF₂(H₂O)₆]²⁺.", "B3LYP-D4": 1.975}]}]}